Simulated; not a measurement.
{"formula": "La5Fe2Te2", "space_group": "Cmce", "property": "altermagnetism and spin splitting", "method": {"name": "r²SCAN+rVV10", "program": "dft", "known_error": "Its classing of a given order agreed with a second analysis for all 137 antiferromagnets in our tests, so it is as sure as the calculated order and structure."}, "notes": ["These values belong to the calculated collinear order, which may well not be the real one, and another order would have others.", "The values leave out spin–orbit coupling.", "The remaining notes are on the crystal's structure and ground state.", "r²SCAN+rVV10 can give a metal moments that are too large, or that the real one lacks, and can choose the wrong order.", "r²SCAN puts the magnetic metals Cr, Fe and Co too low in energy beside many of their compounds, so this crystal's energy above the hull may be too high."], "caution": "The crystal's structure or ground state is in some doubt; see the notes after the results.", "values": {"is_altermagnet": false, "largest_spin_moment_within_a_sphere_μB": 2.73, "best_other_order_less_best_altermagnet_meV_per_magnetic_atom": -60}, "structure": {"cell": {"a": 16.272, "b": 8.175, "c": 8.155}, "sites": [["La", "4a", 0, 0, 0], ["La", "16g", 0.1228, 0.1724, 0.3287], ["Fe", "8f", 0, 0.1078, 0.6062], ["Te", "8d", 0.2088, 0, 0]], "relaxed_in": "r²SCAN+rVV10", "starting_structure": "a guess, made by putting other elements into a known structure and scaling its cell"}, "ground_state": {"method": "r²SCAN+rVV10", "program": "dft", "energy_above_hull_meV_per_atom": 154, "magnetic_order": "antiferromagnetic"}, "notes_on_the_results": {"notes": ["In the calculated order, spins are parallel out to 2.47 Å, and opposed in half of the Fe–Fe pairs at 4.69 Å and in half at 4.71 Å. The real crystal's pattern can be another.", "It isn't an altermagnet, since a translation takes one spin's atoms to the other's, which makes the two spins' bands the same at every k-point. Of the orders that were searched, the best altermagnet lies 60 meV per Fe higher. That compares the best order of each sort on the structure and k-points of the search's rougher runs, and so leaves out what each gains by relaxing.", "The remaining notes are on the crystal's structure and ground state.", "Another structure of this formula, one built by analogy with a form of Y₅Fe₂Te₂, in space group Cmcm, lies 49 meV per atom below the crystal.", "In its magnetic order, a distortion strains the crystal by up to 0.2% and shifts atoms by up to 0.02 Å, which is averaged out in the structure that is given."]}}